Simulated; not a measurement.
{"formula": "NaLi5Sn4", "space_group": "R3m", "property": "plasma frequency and Fermi velocity", "method": {"name": "r²SCAN", "program": "The DFT code and BoltzTraP2 26.3.1", "known_error": "In our tests on 28 metals, its plasma frequencies missed the measured ones by 13% in the median and were mostly too high, most of all in the magnets Fe and FeSn, at 1.7 and 2.6 times the measured."}, "notes": ["BoltzTraP2 interpolated the bands from 256 irreducible k-points. The sums over the Fermi surface are at 300 K, without spin–orbit coupling. The plasma frequency is Drude's, unscreened. All electrons are taken to have one mean free path λ, which isn't calculated. Correlations that make electrons heavier are left out."], "structure": {"cell": {"a": 4.955, "c": 31.44}, "sites": [["Na", "3a", 0, 0, 0], ["Li", "3a", 0, 0, 0.1024], ["Li", "3a", 0, 0, 0.3813], ["Li", "3a", 0, 0, 0.4686], ["Li", "3a", 0, 0, 0.5752], ["Li", "3a", 0, 0, 0.6584], ["Sn", "3a", 0, 0, 0.2018], ["Sn", "3a", 0, 0, 0.2908], ["Sn", "3a", 0, 0, 0.7462], ["Sn", "3a", 0, 0, 0.8378]], "relaxed_in": "r²SCAN", "starting_structure": "a calculated one from the Materials Project"}, "values": {"plasma_frequency_eV": 2.72, "rms_fermi_velocity_1e5_m_per_s": 5.16, "resistivity_times_mean_free_path_1e-16_ohm_m2": 36.8, "lowest_plasma_frequency_eV": 2.45, "highest_plasma_frequency_eV": 2.84, "resistivity_times_mean_free_path_along_best_axis_1e-16_ohm_m2": 36.0, "resistivity_times_mean_free_path_along_worst_axis_1e-16_ohm_m2": 38.4}, "ground_state": {"method": "r²SCAN", "program": "dft", "energy_above_hull_meV_per_atom": 98, "magnetic_order": "none"}, "notes_on_the_results": {"notes": ["The plasma frequency is 2.84 eV in the ab plane and 2.45 along c, with a root mean square of 2.72. On their own k-mesh, these sums have 0.24 states per eV and atom at the Fermi level.", "The resistivity times λ is 36.0 × 10⁻¹⁶ Ω m² in the ab plane and 38.4 along c, with a harmonic mean of 36.8."]}, "run_times": {"this_property": ["r²SCAN single point with band energies (10 atoms, 256 k-points, bands at 48 k-points): 27 s on 4 vCPUs (AMD EPYC).", "r²SCAN single point with band energies, 4 runs (10 atoms, 256 k-points): from 12 s (bands at 132 k-points) to 18 s (bands at 320 k-points) on 16 vCPUs (AMD EPYC), summing to 61 s.", "BoltzTraP2, band interpolation and Boltzmann transport, 3 runs (10 atoms, 4 bands): from 6 s (48 irreducible k-points) to 6 s (256 irreducible k-points) on 4 vCPUs (AMD EPYC), summing to 18 s.", "Together these used 19 vCPU-minutes."]}}